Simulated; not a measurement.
{"material": "amorphous Zr₅₀Ti₃₃Bi₁₇ oxide", "nominal_atomic_percent": {"Bi": 5.83, "O": 65.69, "Ti": 11.32, "Zr": 17.15}, "how_its_cells_were_made": "The learned potential PET-MAD-S 1.6 cooled 6 melts of about 100 atoms (starting temperature 3500 to 4200 K) at 78 to 250 K/ps, with its pressure corrected to DFT's, to 45% of their starting temperature, and then to 300 K in a few ps. VASP, in r²SCAN+rVV10 without spin, then relaxed each glass's atoms and volume at 0 K. Springs kept the hot anions from pairing. So fast a quench leaves more disorder than a real glass has, and the composition may really crystallise or unmix.", "cell": "Number 4 of 6. One cell's values scatter about the glass's.", "atoms_in_the_cell": {"Bi": 6, "O": 65, "Ti": 11, "Zr": 17}, "structure": {"method": "A learned potential's quench, last relaxed in r²SCAN+rVV10 by our DFT code.", "cubic_cell_side_angstrom": 10.87, "positions_angstrom": {"Bi": [[6.36, 10.44, 10.2], [3.91, 2.1, 10.67], [5.72, 0.19, 6.55], [2.19, 5.46, 10.37], [4.23, 4.75, 2.57], [8.7, 0.85, 1.6]], "O": [[8.32, 0.55, 10.04], [6.81, 3.58, 7.54], [6.11, 1.14, 8.55], [7.8, 2.03, 3.27], [10.12, 5.2, 3.38], [10.33, 5.21, 6.35], [6.6, 6.3, 9.68], [2.89, 8.34, 5.25], [6.63, 5.07, 5.53], [4.37, 9.26, 8.27], [0.21, 8.01, 4.11], [5.12, 3.33, 4.16], [8.27, 5.54, 1.18], [0.23, 7.92, 1.41], [1.51, 3.34, 6.46], [5.26, 8.29, 3.55], [9.49, 3.14, 1.66], [0.88, 4.99, 8.65], [8.49, 8.16, 0.11], [1.89, 1.14, 0.06], [5.87, 8.74, 0.88], [7.7, 7.79, 5.31], [4.81, 0.27, 4.3], [4.4, 6.0, 4.28], [9.74, 8.41, 8.68], [9.69, 0.19, 3.79], [4.11, 4.57, 6.66], [9.69, 6.15, 9.95], [0.14, 9.9, 10.47], [0.43, 5.06, 1.0], [3.2, 6.89, 7.84], [5.23, 7.17, 6.37], [0.59, 0.62, 2.02], [10.65, 3.1, 10.31], [6.42, 3.78, 1.84], [6.93, 8.69, 8.63], [4.3, 1.92, 6.58], [6.65, 1.91, 5.63], [8.64, 0.75, 7.26], [10.67, 1.87, 5.37], [2.66, 6.55, 1.81], [8.3, 8.77, 2.81], [0.27, 1.05, 8.49], [2.55, 3.53, 0.71], [1.06, 7.41, 9.64], [9.34, 3.28, 7.79], [1.7, 5.46, 4.43], [3.95, 7.25, 10.07], [4.17, 1.87, 1.92], [1.24, 9.69, 7.49], [2.87, 9.51, 2.12], [6.59, 0.68, 1.36], [10.05, 9.55, 6.01], [2.88, 9.48, 10.58], [1.07, 7.27, 6.57], [2.59, 2.93, 8.88], [7.9, 3.71, 10.22], [4.98, 4.03, 10.35], [7.53, 10.46, 5.02], [1.01, 2.75, 3.31], [8.52, 6.39, 7.71], [1.7, 10.5, 4.58], [8.86, 3.6, 4.92], [5.42, 6.21, 1.32], [7.18, 6.12, 3.35]], "Ti": [[5.64, 3.55, 5.94], [6.43, 4.73, 0.14], [6.09, 6.96, 4.7], [8.05, 7.41, 9.25], [0.55, 0.9, 3.92], [1.56, 10.38, 0.71], [9.57, 4.62, 0.12], [10.43, 8.13, 10.68], [8.66, 9.11, 4.59], [3.14, 3.12, 7.19], [0.91, 8.85, 5.55]], "Zr": [[2.48, 8.68, 8.69], [5.7, 1.65, 3.08], [8.3, 4.72, 6.65], [7.26, 7.48, 1.74], [7.85, 2.16, 8.74], [10.15, 10.34, 7.99], [10.67, 6.51, 7.93], [3.1, 6.39, 5.84], [8.65, 1.38, 5.21], [0.73, 6.46, 2.8], [3.68, 9.59, 3.91], [8.18, 4.24, 2.96], [0.81, 2.65, 1.23], [0.41, 2.96, 8.34], [5.18, 7.41, 8.38], [4.01, 7.99, 1.03], [0.19, 3.99, 4.86]]}}, "density": {"method": "The volume that VASP's r²SCAN+rVV10 gave after the learned potential's quench.", "known_error": "It was 4% from the measured density (root mean square) in 45 oxide glasses and dense films.", "g_per_cm3": 5.65}, "thermal_conductivity": {"method": "Calculated by the harmonic theory of Allen and Feldman, in r²SCAN+rVV10 without spin, by our plane-wave PAW DFT code. That relaxed the cell's atoms again at its volume, to 0.003 eV/Å, and found its force constants by perturbation theory, at 500 eV and Γ. They were interpolated to 4×4×4 wavevectors, with the long-ranged forces of the Born charges. A mode's diffusivity sums its couplings to the others by the heat flux, and we gave that sum's delta function a Gaussian's standard deviation of 1.1 meV, which is four spacings of the lower half of the modes. The modes have Bose–Einstein statistics, and the structure is frozen at every temperature. Anharmonicity, the long free paths of sound waves, any electrons' heat and a film's interfaces are left out.", "known_error": "It usually reads low, and it failed its check on films. For about 55 bulk oxide glasses at room temperature, it gave a median 0.8 of the measured value, and 0.65 to 1.1 for eight in ten. About a quarter of those were measured as diffusivities, which we multiplied by our own heat capacities. For 19 oxide and nitride films the median was 0.8 too, but that range was 0.5 to 1.6, and it predicted the changes between one laboratory's films no better than assuming none. In–Zn and In–Ga–Zn oxides read 0.45 to 0.75, and no oxide of Hf or Zr could be checked. Other temperatures are nearly unchecked, and the cold values can be much lower still, as Si₃N₄'s was at 100 K.", "cautions": ["Some of these results are doubtful; see the notes after them."], "at_300_k_w_per_m_k": 0.934, "along_x_y_and_z_at_300_k_w_per_m_k": [0.94, 0.868, 0.994], "by_temperature_w_per_m_k": {"100 K": 0.44, "150 K": 0.629, "200 K": 0.767, "250 K": 0.865, "300 K": 0.934, "400 K": 1.02, "500 K": 1.07, "600 K": 1.1}, "notes_on_the_results": {"cautions": ["In this cell, some interpolated modes away from Γ are imaginary, and are left out."]}}, "dielectric_response": {"method": "Perturbation theory in r²SCAN+rVV10 by our DFT code, on a shifted 2×2×2 mesh, with the ions' part from the harmonic modes at Γ. One soft mode can dominate that part in a cell.", "known_error": "These weren't themselves checked against measurements. In 356 oxide cells both constants were a median 2% above those of a method in VASP, whose static constant erred by about 25% against measured oxides. That one was 1.6 to 1.8 times too high for five of nine films with much La or Zr, and only 0.4 to 0.6 of the four highest measured constants, those of Nb₂O₅, SrTa₂O₆, LaLuO₃ and a bismuth borate.", "electronic_dielectric_constant": 5.07, "static_dielectric_constant": 36.1, "mean_born_charges_e": {"Bi": 4.51, "O": -2.66, "Ti": 5.01, "Zr": 5.33}}, "notes_on_the_results": {"remarks": ["1 of the 6 melts showed Bragg peaks at first, and ended amorphous only when cooled again, faster."]}, "run_times": ["r²SCAN+rVV10 relaxation, perturbation theory with a field and Allen–Feldman sums in our DFT code (99 atoms): 575 s on 16 vCPUs (AMD EPYC)."]}